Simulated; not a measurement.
{"formula": "Hf2TaZn", "space_group": "P4/mmm", "property": "plasma frequency and Fermi velocity", "method": {"name": "r²SCAN", "program": "The DFT code and BoltzTraP2 26.3.1", "known_error": "In our tests on 28 metals, its plasma frequencies missed the measured ones by 13% in the median and were mostly too high, most of all in the magnets Fe and FeSn, at 1.7 and 2.6 times the measured."}, "notes": ["BoltzTraP2 interpolated the bands from 252 irreducible k-points. The sums over the Fermi surface are at 300 K, without spin–orbit coupling. The plasma frequency is Drude's, unscreened. All electrons are taken to have one mean free path λ, which isn't calculated. Correlations that make electrons heavier are left out."], "structure": {"cell": {"a": 3.258, "c": 7.224}, "sites": [["Hf", "2g", 0, 0, 0.26], ["Ta", "1c", 0.5, 0.5, 0], ["Zn", "1d", 0.5, 0.5, 0.5]], "relaxed_in": "r²SCAN", "starting_structure": "a calculated one from the Alexandria database"}, "values": {"plasma_frequency_eV": 5.02, "rms_fermi_velocity_1e5_m_per_s": 4.44, "resistivity_times_mean_free_path_1e-16_ohm_m2": 9.2, "lowest_plasma_frequency_eV": 2.74, "highest_plasma_frequency_eV": 5.84, "resistivity_times_mean_free_path_along_best_axis_1e-16_ohm_m2": 6.89, "resistivity_times_mean_free_path_along_worst_axis_1e-16_ohm_m2": 27.9}, "ground_state": {"method": "r²SCAN", "program": "dft", "energy_above_hull_meV_per_atom": 96, "magnetic_order": "none"}, "notes_on_the_results": {"notes": ["The plasma frequency is 5.84 eV in the ab plane and 2.74 along c, with a root mean square of 5.02. On their own k-mesh, these sums have 0.94 states per eV and atom at the Fermi level.", "The resistivity times λ is 6.89 × 10⁻¹⁶ Ω m² in the ab plane and 27.9 along c, with a harmonic mean of 9.20."]}, "run_times": {"this_property": ["r²SCAN single point with band energies, 3 runs (4 atoms, 576 k-points): from 12 s (bands at 105 k-points) to 20 s (bands at 320 k-points) on 4 vCPUs (Intel Xeon), summing to 52 s.", "BoltzTraP2, band interpolation and Boltzmann transport, 2 runs (4 atoms, 5 bands): 4 s (105 irreducible k-points) and 5 s (252 irreducible k-points) on 4 vCPUs (AMD EPYC).", "Together these used 4.1 vCPU-minutes."]}}